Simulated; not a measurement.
{"material": "amorphous ZrO₂ on AlGaAs₂", "family": "amorphous insulators on silicon, germanium and other cubic channels", "design": {"channel": "AlGaAs2", "host": "Zr", "guest": null, "share": 0.1, "nitrogen": 0}, "what": "one periodic stack of amorphous ZrO₂ and AlGaAs₂(001), with two interfaces", "formula": "Al24Ga24Zr42As40O96", "method": "A stack is periodic, with two abrupt interfaces on AlGaAs₂(001), and has no native oxide, interlayer, hydrogen or fixed charge. Both of the channel's faces end in Al and Ga. The insulator has just enough extra anions to take the electrons of the faces' cut bonds. The channel is an unstrained, ordered cell of eight atoms, and not a random alloy. The insulator was melted and quenched between the faces by the learned potential PET-MAD, with every mass set to 25 u, under restraints that keep the channel whole, its back bonds free of anions, the anions apart and the film unpolarised. Then r²SCAN relaxed it for up to about eight steps at one k-point, with the channel's inner planes held, and lined up the two sides by the potentials at their atoms. The insulator's edges are medians over 6 cells of the glass alone, which PET-MAD quenched and r²SCAN relaxed. They are from PBE0 with 1/ε∞ of exact exchange, in one snapshot of PET-MAD's zero-point and 300 K vibrations. The channel's edges are HSE06's at r²SCAN's lattice, with the valence edge raised as spin–orbit coupling raises r²SCAN's. The code is our DFT code, but for the channel's lattice and spin–orbit shift and the glass's ε∞, which are VASP's.", "check_against_measurements": {"summary": "This method failed its check, against internal photoemission from one group on 12 channels and photoemission from seven groups on silicon. Between channels, a change in the insulator's conduction edge over the channel's valence edge was 0.68 eV off (root mean square), where 0.5 was allowed and predicting no change gives 0.70. A change of insulator was 0.69 eV off for electrons, against 0.64, and 0.87 for holes, against 0.92. Without silica, both were about twice as far off as predicting no change. Against internal photoemission, the conduction edges of insulators other than silica lay 0.5 eV too low on silicon, on average, and 0.5 eV too high on germanium. Barriers for holes were 0.7 eV too high on average, and Al₂O₃'s and HfO₂'s on silicon 0.9 to 2.3 eV too high. Nine of the alloy channels weren't compared, SiGe among them. The channel's gap, which the barrier for electrons subtracts, is unchecked, as are the density, the permittivity and the bonds.", "properties": {}}, "caveats": ["The potential feels no long-range field, and it sets where the ions near the interface end up, and so the interface's dipole. Melting eight pairs again in r²SCAN moved their mean barriers by up to 0.7 eV, and the standard errors leave that out.", "A stack has a gap if r²SCAN gives it over 0.3 eV at its one k-point. The others are averaged in, and the mean is unsound if they are the majority.", "By our own rule, a cell is partly crystallised if its cations' strongest Bragg peak is over half a perfect crystal's. Glassy ones have 0.15 to 0.4 of it, and some lie between.", "The hybrid's gaps of these glasses can miss those of real films by about 2 eV either way. Silica's is 9.9 eV against a measured 8.9 (Afanas'ev and Stesmans, 2000)."], "this_stack": {"electron_barrier_ev": 0.768, "hole_barrier_ev": 2.944, "r2scan_gap_at_one_k_point_ev": 1.934}, "mean_of_all_stacks": {"electron_barrier_ev": 0.765, "hole_barrier_ev": 2.947, "percent_with_a_gap": 100.0}, "partly_crystallised": false, "strongest_bragg_peak_of_the_cations": 0.3, "mean_atom_of_the_channel_faces": {"bonds_to_insulator_anions": 2.062, "bonds_to_insulator_cations": 0.0, "bonds_along_the_face": 0.0, "share_with_under_four_bonds": 0.062}, "largest_force_left_ev_angstrom": 0.102, "quench_ps": 13.8, "structure_from_learned_potential": {"lattice_angstrom": [[11.347, 0.0, 0.0], [0.0, 11.347, 0.0], [0.0, 0.0, 30.429]], "sites_fractional": [["Al", 0.0218, 0.0137, 0.462], ["Ga", 0.2195, 0.2142, 0.4659], ["Al", 0.0752, 0.5212, 0.4905], ["Ga", 0.2569, 0.7494, 0.4526], ["Al", 0.4478, 0.9577, 0.4822], ["Ga", 0.7449, 0.2541, 0.4529], ["Al", 0.5289, 0.4938, 0.4703], ["Ga", 0.8085, 0.8153, 0.4607], ["As", 0.1227, 0.3809, 0.4272], ["As", 0.3777, 0.1145, 0.4258], ["As", 0.1258, 0.8788, 0.413], ["As", 0.3966, 0.6149, 0.4199], ["As", 0.6228, 0.3811, 0.4117], ["As", 0.8827, 0.1287, 0.4168], ["As", 0.6242, 0.8907, 0.4274], ["As", 0.8933, 0.631, 0.4255], ["Al", 0.0053, 0.2609, 0.3733], ["Ga", 0.2564, 0.0034, 0.3721], ["Al", 0.9975, 0.7485, 0.3722], ["Ga", 0.255, 0.4978, 0.3757], ["Al", 0.4933, 0.2437, 0.3734], ["Ga", 0.7459, 0.0008, 0.3735], ["Al", 0.5113, 0.7553, 0.3756], ["Ga", 0.7625, 0.517, 0.3739], ["As", 0.1246, 0.125, 0.3263], ["As", 0.3754, 0.375, 0.3263], ["As", 0.1246, 0.625, 0.3263], ["As", 0.3754, 0.875, 0.3263], ["As", 0.6246, 0.125, 0.3263], ["As", 0.8754, 0.375, 0.3263], ["As", 0.6246, 0.625, 0.3263], ["As", 0.8754, 0.875, 0.3263], ["Al", 0.0, 0.0, 0.2797], ["Ga", 0.25, 0.25, 0.2797], ["Al", 0.0, 0.5, 0.2797], ["Ga", 0.25, 0.75, 0.2797], ["Al", 0.5, 0.0, 0.2797], ["Ga", 0.75, 0.25, 0.2797], ["Al", 0.5, 0.5, 0.2797], ["Ga", 0.75, 0.75, 0.2797], ["As", 0.1246, 0.375, 0.2331], ["As", 0.3754, 0.125, 0.2331], ["As", 0.1246, 0.875, 0.2331], ["As", 0.3754, 0.625, 0.2331], ["As", 0.6246, 0.375, 0.2331], ["As", 0.8754, 0.125, 0.2331], ["As", 0.6246, 0.875, 0.2331], ["As", 0.8754, 0.625, 0.2331], ["Al", 0.0, 0.25, 0.1865], ["Ga", 0.25, 0.0, 0.1865], ["Al", 0.0, 0.75, 0.1865], ["Ga", 0.25, 0.5, 0.1865], ["Al", 0.5, 0.25, 0.1865], ["Ga", 0.75, 0.0, 0.1865], ["Al", 0.5, 0.75, 0.1865], ["Ga", 0.75, 0.5, 0.1865], ["As", 0.1246, 0.125, 0.1398], ["As", 0.3754, 0.375, 0.1398], ["As", 0.1246, 0.625, 0.1398], ["As", 0.3754, 0.875, 0.1398], ["As", 0.6246, 0.125, 0.1398], ["As", 0.8754, 0.375, 0.1398], ["As", 0.6246, 0.625, 0.1398], ["As", 0.8754, 0.875, 0.1398], ["Al", 0.9997, 0.0057, 0.0911], ["Ga", 0.253, 0.2428, 0.096], ["Al", 0.9962, 0.5051, 0.0919], ["Ga", 0.2449, 0.7534, 0.0919], ["Al", 0.5063, 0.9984, 0.091], ["Ga", 0.7474, 0.2509, 0.0948], ["Al", 0.4964, 0.5052, 0.0945], ["Ga", 0.7515, 0.7538, 0.0891], ["As", 0.1237, 0.3651, 0.0542], ["As", 0.3803, 0.1296, 0.0463], ["As", 0.1211, 0.8819, 0.0403], ["As", 0.3816, 0.6386, 0.0483], ["As", 0.6141, 0.3693, 0.0503], ["As", 0.8801, 0.1456, 0.0469], ["As", 0.6315, 0.8829, 0.0396], ["As", 0.8785, 0.6304, 0.0368], ["Al", 0.9965, 0.2782, 0.9972], ["Ga", 0.2874, 0.9801, 0.0013], ["Al", 0.9706, 0.8048, 0.9875], ["Ga", 0.268, 0.482, 0.0183], ["Al", 0.4656, 0.2846, 0.9993], ["Ga", 0.7722, 0.0168, 0.9988], ["Al", 0.5092, 0.7464, 0.9919], ["Ga", 0.7149, 0.5073, 0.0042], ["O", 0.2945, 0.0238, 0.9388], ["O", 0.7843, 0.0728, 0.8522], ["Zr", 0.4764, 0.6572, 0.6097], ["Zr", 0.7801, 0.4711, 0.8487], ["O", 0.5913, 0.1474, 0.7841], ["Zr", 0.2422, 0.2785, 0.8175], ["Zr", 0.6104, 0.9478, 0.6641], ["O", 0.3471, 0.5433, 0.5827], ["O", 0.8751, 0.9143, 0.967], ["Zr", 0.3829, 0.9431, 0.5906], ["Zr", 0.128, 0.1558, 0.565], ["Zr", 0.5407, 0.3102, 0.8152], ["O", 0.9914, 0.1354, 0.8725], ["Zr", 0.1198, 0.9449, 0.6682], ["O", 0.0998, 0.1295, 0.661], ["Zr", 0.3578, 0.7937, 0.7028], ["Zr", 0.0117, 0.1845, 0.7171], ["O", 0.4417, 0.2617, 0.6799], ["O", 0.9293, 0.5267, 0.8836], ["O", 0.4147, 0.532, 0.9043], ["O", 0.5204, 0.2199, 0.9508], ["O", 0.7762, 0.6026, 0.8], ["O", 0.5841, 0.1906, 0.8691], ["O", 0.1206, 0.8926, 0.8142], ["O", 0.8318, 0.4059, 0.7208], ["O", 0.6578, 0.5211, 0.5021], ["Zr", 0.6183, 0.0185, 0.8357], ["O", 0.7063, 0.0596, 0.6221], ["O", 0.7121, 0.9167, 0.7885], ["O", 0.2462, 0.6667, 0.739], ["Zr", 0.2151, 0.0195, 0.7835], ["Zr", 0.3952, 0.8708, 0.9152], ["O", 0.3905, 0.3167, 0.8605], ["O", 0.9911, 0.2806, 0.5842], ["O", 0.7098, 0.2658, 0.5099], ["O", 0.9279, 0.9178, 0.4877], ["O", 0.511, 0.7437, 0.9311], ["Zr", 0.4093, 0.1655, 0.8992], ["Zr", 0.7161, 0.2652, 0.7347], ["O", 0.9332, 0.4921, 0.6413], ["O", 0.5155, 0.8325, 0.6286], ["O", 0.0562, 0.7801, 0.6946], ["O", 0.2764, 0.1164, 0.7178], ["O", 0.0476, 0.1703, 0.9623], ["O", 0.7623, 0.1063, 0.9439], ["O", 0.8187, 0.3064, 0.8811], ["Zr", 0.7686, 0.7729, 0.8328], ["O", 0.4929, 0.297, 0.5844], ["O", 0.8573, 0.147, 0.7623], ["O", 0.3846, 0.2548, 0.7795], ["O", 0.069, 0.9508, 0.91], ["O", 0.7765, 0.4813, 0.5809], ["Zr", 0.2607, 0.2603, 0.674], ["O", 0.0705, 0.6762, 0.8218], ["O", 0.481, 0.9237, 0.7139], ["O", 0.6131, 0.6668, 0.5712], ["O", 0.2771, 0.8666, 0.6528], ["Zr", 0.1428, 0.1208, 0.9124], ["Zr", 0.5809, 0.5717, 0.9168], ["O", 0.2736, 0.2482, 0.9305], ["O", 0.7624, 0.8987, 0.6922], ["O", 0.2506, 0.1212, 0.8532], ["O", 0.2654, 0.7997, 0.8844], ["O", 0.6095, 0.4293, 0.8644], ["O", 0.1555, 0.36, 0.8699], ["O", 0.0201, 0.5821, 0.7413], ["Zr", 0.6366, 0.3765, 0.5499], ["O", 0.828, 0.6518, 0.6795], ["O", 0.2398, 0.2807, 0.6082], ["O", 0.0997, 0.6077, 0.6077], ["O", 0.109, 0.1801, 0.7836], ["O", 0.0937, 0.8008, 0.5484], ["Zr", 0.1794, 0.5005, 0.7302], ["Zr", 0.7506, 0.4835, 0.6521], ["O", 0.221, 0.0268, 0.5902], ["O", 0.868, 0.1941, 0.6769], ["O", 0.1056, 0.1093, 0.4945], ["Zr", 0.0706, 0.5023, 0.8385], ["O", 0.1493, 0.5759, 0.8928], ["O", 0.3764, 0.4006, 0.9828], ["O", 0.6466, 0.8607, 0.8637], ["O", 0.5673, 0.4983, 0.6298], ["O", 0.4709, 0.0012, 0.8801], ["O", 0.0006, 0.8804, 0.6259], ["Zr", 0.9417, 0.8696, 0.5567], ["O", 0.9017, 0.7928, 0.7694], ["O", 0.9008, 0.8436, 0.8677], ["O", 0.8748, 0.7164, 0.5888], ["O", 0.3455, 0.7655, 0.5766], ["O", 0.6061, 0.6183, 0.9842], ["O", 0.7241, 0.2734, 0.5986], ["O", 0.3504, 0.8447, 0.4838], ["Zr", 0.2072, 0.6637, 0.5581], ["O", 0.7333, 0.3196, 0.8029], ["O", 0.7843, 0.7967, 0.521], ["Zr", 0.0899, 0.7662, 0.7613], ["Zr", 0.0949, 0.7869, 0.8765], ["O", 0.3148, 0.4383, 0.6936], ["Zr", 0.9916, 0.4605, 0.5808], ["O", 0.6549, 0.3366, 0.6751], ["Zr", 0.8913, 0.0003, 0.9024], ["O", 0.0168, 0.0012, 0.7261], ["O", 0.3922, 0.8604, 0.9839], ["Zr", 0.8366, 0.5741, 0.7389], ["O", 0.9585, 0.0554, 0.571], ["Zr", 0.3359, 0.3755, 0.56], ["Zr", 0.6876, 0.2607, 0.9203], ["O", 0.9436, 0.3915, 0.8139], ["Zr", 0.506, 0.4585, 0.6934], ["O", 0.4347, 0.6449, 0.6785], ["Zr", 0.9711, 0.6968, 0.644], ["O", 0.177, 0.5026, 0.9673], ["O", 0.1527, 0.4659, 0.541], ["O", 0.943, 0.5386, 0.5225], ["O", 0.7139, 0.6336, 0.8782], ["O", 0.0203, 0.7259, 0.9416], ["Zr", 0.8424, 0.946, 0.7444], ["O", 0.1169, 0.3318, 0.7082], ["O", 0.6562, 0.5517, 0.7073], ["O", 0.2522, 0.2471, 0.5247], ["O", 0.1991, 0.4467, 0.7911], ["O", 0.4708, 0.0571, 0.6326], ["O", 0.618, 0.119, 0.7008], ["Zr", 0.5758, 0.2037, 0.6342], ["Zr", 0.7613, 0.6321, 0.5407], ["Zr", 0.4532, 0.1091, 0.737], ["O", 0.6849, 0.4298, 0.9474], ["O", 0.4613, 0.9981, 0.5369], ["O", 0.5654, 0.3728, 0.7518], ["Zr", 0.0165, 0.5443, 0.942], ["O", 0.1764, 0.6418, 0.4902], ["O", 0.3878, 0.0122, 0.7885], ["O", 0.2194, 0.8891, 0.7361], ["Zr", 0.8554, 0.1599, 0.6121], ["Zr", 0.8902, 0.2199, 0.8265], ["O", 0.4639, 0.4105, 0.5125], ["O", 0.9434, 0.4036, 0.971], ["Zr", 0.2803, 0.4322, 0.9173]]}, "structure_after_r2scan": {"lattice_angstrom": [[11.347, 0.0, 0.0], [0.0, 11.347, 0.0], [0.0, 0.0, 30.429]], "sites_fractional": [["Al", 0.0149, 0.0062, 0.462], ["Ga", 0.214, 0.2092, 0.4649], ["Al", 0.0647, 0.5168, 0.4889], ["Ga", 0.2526, 0.7451, 0.4539], ["Al", 0.4474, 0.9523, 0.4816], ["Ga", 0.7399, 0.2483, 0.4531], ["Al", 0.5219, 0.4851, 0.4702], ["Ga", 0.8049, 0.8074, 0.4608], ["As", 0.1207, 0.3763, 0.4267], ["As", 0.3751, 0.1116, 0.4263], ["As", 0.1243, 0.8751, 0.4135], ["As", 0.3931, 0.6124, 0.4207], ["As", 0.6204, 0.377, 0.4116], ["As", 0.8796, 0.1255, 0.4171], ["As", 0.6225, 0.8858, 0.4274], ["As", 0.8919, 0.6283, 0.4255], ["Al", 0.0029, 0.258, 0.3733], ["Ga", 0.2543, 0.0012, 0.3723], ["Al", 0.9961, 0.7467, 0.372], ["Ga", 0.2528, 0.4958, 0.3756], ["Al", 0.4908, 0.2406, 0.3733], ["Ga", 0.7436, 0.9985, 0.3734], ["Al", 0.5085, 0.7524, 0.3756], ["Ga", 0.7614, 0.5139, 0.374], ["As", 0.1246, 0.125, 0.3263], ["As", 0.3754, 0.375, 0.3263], ["As", 0.1246, 0.625, 0.3263], ["As", 0.3754, 0.875, 0.3263], ["As", 0.6246, 0.125, 0.3263], ["As", 0.8754, 0.375, 0.3263], ["As", 0.6246, 0.625, 0.3263], ["As", 0.8754, 0.875, 0.3263], ["Al", 0.0, 0.0, 0.2797], ["Ga", 0.25, 0.25, 0.2797], ["Al", 0.0, 0.5, 0.2797], ["Ga", 0.25, 0.75, 0.2797], ["Al", 0.5, 0.0, 0.2797], ["Ga", 0.75, 0.25, 0.2797], ["Al", 0.5, 0.5, 0.2797], ["Ga", 0.75, 0.75, 0.2797], ["As", 0.1246, 0.375, 0.2331], ["As", 0.3754, 0.125, 0.2331], ["As", 0.1246, 0.875, 0.2331], ["As", 0.3754, 0.625, 0.2331], ["As", 0.6246, 0.375, 0.2331], ["As", 0.8754, 0.125, 0.2331], ["As", 0.6246, 0.875, 0.2331], ["As", 0.8754, 0.625, 0.2331], ["Al", 0.0, 0.25, 0.1865], ["Ga", 0.25, 0.0, 0.1865], ["Al", 0.0, 0.75, 0.1865], ["Ga", 0.25, 0.5, 0.1865], ["Al", 0.5, 0.25, 0.1865], ["Ga", 0.75, 0.0, 0.1865], ["Al", 0.5, 0.75, 0.1865], ["Ga", 0.75, 0.5, 0.1865], ["As", 0.1246, 0.125, 0.1398], ["As", 0.3754, 0.375, 0.1398], ["As", 0.1246, 0.625, 0.1398], ["As", 0.3754, 0.875, 0.1398], ["As", 0.6246, 0.125, 0.1398], ["As", 0.8754, 0.375, 0.1398], ["As", 0.6246, 0.625, 0.1398], ["As", 0.8754, 0.875, 0.1398], ["Al", 0.0003, 0.0033, 0.0909], ["Ga", 0.2531, 0.2422, 0.0963], ["Al", 0.9963, 0.5039, 0.0919], ["Ga", 0.2454, 0.7515, 0.0918], ["Al", 0.5065, 0.9968, 0.0911], ["Ga", 0.7482, 0.2487, 0.0947], ["Al", 0.4974, 0.5024, 0.094], ["Ga", 0.7502, 0.753, 0.0895], ["As", 0.1201, 0.3605, 0.0544], ["As", 0.3766, 0.1239, 0.0465], ["As", 0.1173, 0.8752, 0.0398], ["As", 0.3789, 0.6326, 0.0475], ["As", 0.6119, 0.3625, 0.0494], ["As", 0.8758, 0.1376, 0.0463], ["As", 0.6281, 0.8774, 0.0392], ["As", 0.8747, 0.6267, 0.0372], ["Al", 0.9938, 0.269, 0.998], ["Ga", 0.2848, 0.9714, 0.0021], ["Al", 0.9651, 0.795, 0.9876], ["Ga", 0.2638, 0.4759, 0.0174], ["Al", 0.4612, 0.2761, 0.9991], ["Ga", 0.7677, 0.0079, 0.9973], ["Al", 0.5074, 0.7381, 0.9916], ["Ga", 0.7139, 0.5001, 0.0036], ["O", 0.2884, 0.0102, 0.9388], ["O", 0.7834, 0.0661, 0.8458], ["Zr", 0.4675, 0.6425, 0.6094], ["Zr", 0.7711, 0.4551, 0.849], ["O", 0.5833, 0.1275, 0.7859], ["Zr", 0.232, 0.2636, 0.8183], ["Zr", 0.5976, 0.9338, 0.6643], ["O", 0.3359, 0.5286, 0.584], ["O", 0.8662, 0.9008, 0.9663], ["Zr", 0.3766, 0.9288, 0.5879], ["Zr", 0.1212, 0.1443, 0.5632], ["Zr", 0.5328, 0.2923, 0.8166], ["O", 0.98, 0.1164, 0.8738], ["Zr", 0.1042, 0.925, 0.6698], ["O", 0.0957, 0.1103, 0.6628], ["Zr", 0.3429, 0.777, 0.7027], ["Zr", 0.997, 0.1698, 0.7159], ["O", 0.43, 0.2513, 0.6767], ["O", 0.9177, 0.5169, 0.8839], ["O", 0.405, 0.5198, 0.904], ["O", 0.5126, 0.2096, 0.9504], ["O", 0.7734, 0.5866, 0.8003], ["O", 0.5773, 0.1741, 0.8701], ["O", 0.1121, 0.8758, 0.8141], ["O", 0.824, 0.3813, 0.7208], ["O", 0.6529, 0.5074, 0.5014], ["Zr", 0.6173, 0.0037, 0.8398], ["O", 0.6955, 0.0457, 0.6221], ["O", 0.6881, 0.885, 0.7936], ["O", 0.2319, 0.6516, 0.7384], ["Zr", 0.2013, 0.0044, 0.7849], ["Zr", 0.3848, 0.8567, 0.9161], ["O", 0.3814, 0.3011, 0.8616], ["O", 0.9805, 0.2668, 0.582], ["O", 0.701, 0.2521, 0.5103], ["O", 0.923, 0.9084, 0.488], ["O", 0.5044, 0.7328, 0.9303], ["Zr", 0.3997, 0.1486, 0.9003], ["Zr", 0.7011, 0.2483, 0.7357], ["O", 0.9239, 0.4728, 0.6405], ["O", 0.5076, 0.8172, 0.6282], ["O", 0.0402, 0.7616, 0.6951], ["O", 0.2688, 0.1062, 0.7205], ["O", 0.0486, 0.1614, 0.9637], ["O", 0.7547, 0.0951, 0.9421], ["O", 0.8126, 0.2915, 0.8807], ["Zr", 0.7672, 0.7564, 0.8346], ["O", 0.4844, 0.2811, 0.5832], ["O", 0.845, 0.1344, 0.7611], ["O", 0.3762, 0.2333, 0.7824], ["O", 0.0559, 0.9318, 0.9109], ["O", 0.7672, 0.4686, 0.5801], ["Zr", 0.2495, 0.2438, 0.6742], ["O", 0.0678, 0.6585, 0.8204], ["O", 0.4667, 0.9074, 0.7132], ["O", 0.6018, 0.6506, 0.57], ["O", 0.2617, 0.8486, 0.6525], ["Zr", 0.1289, 0.0995, 0.913], ["Zr", 0.5705, 0.5586, 0.9172], ["O", 0.2665, 0.2324, 0.9304], ["O", 0.7464, 0.8866, 0.6963], ["O", 0.2399, 0.105, 0.8532], ["O", 0.2588, 0.7859, 0.8837], ["O", 0.6016, 0.411, 0.8661], ["O", 0.1469, 0.3474, 0.8702], ["O", 0.0047, 0.5657, 0.7404], ["Zr", 0.6275, 0.3644, 0.5494], ["O", 0.8144, 0.6285, 0.6785], ["O", 0.2284, 0.2669, 0.608], ["O", 0.0879, 0.5933, 0.6076], ["O", 0.0915, 0.1665, 0.786], ["O", 0.0848, 0.7859, 0.549], ["Zr", 0.1647, 0.4848, 0.7298], ["Zr", 0.741, 0.4626, 0.651], ["O", 0.219, 0.0157, 0.585], ["O", 0.861, 0.1766, 0.6737], ["O", 0.0989, 0.1039, 0.4935], ["Zr", 0.061, 0.4881, 0.8386], ["O", 0.1371, 0.5661, 0.8924], ["O", 0.3714, 0.3913, 0.9821], ["O", 0.6991, 0.8811, 0.8792], ["O", 0.5583, 0.4824, 0.6299], ["O", 0.4682, 0.9805, 0.8803], ["O", 0.9869, 0.8636, 0.6266], ["Zr", 0.9338, 0.856, 0.5569], ["O", 0.8904, 0.7857, 0.7727], ["O", 0.909, 0.8172, 0.8643], ["O", 0.8647, 0.7013, 0.5884], ["O", 0.3388, 0.7507, 0.5751], ["O", 0.6034, 0.61, 0.9833], ["O", 0.7138, 0.2642, 0.6], ["O", 0.3443, 0.8445, 0.4842], ["Zr", 0.198, 0.6489, 0.5583], ["O", 0.7223, 0.3079, 0.8029], ["O", 0.7769, 0.7852, 0.5206], ["Zr", 0.0764, 0.7516, 0.7616], ["Zr", 0.089, 0.7657, 0.8774], ["O", 0.3025, 0.4214, 0.695], ["Zr", 0.9813, 0.4462, 0.5792], ["O", 0.6432, 0.3189, 0.6759], ["Zr", 0.8705, 0.9728, 0.8991], ["O", 0.9966, 0.9852, 0.7262], ["O", 0.3893, 0.8508, 0.9845], ["Zr", 0.8218, 0.5489, 0.7386], ["O", 0.9526, 0.0409, 0.5708], ["Zr", 0.3294, 0.3614, 0.5609], ["Zr", 0.6807, 0.251, 0.9205], ["O", 0.932, 0.3812, 0.8139], ["Zr", 0.4941, 0.4406, 0.6934], ["O", 0.424, 0.6294, 0.6785], ["Zr", 0.9583, 0.6776, 0.6441], ["O", 0.1698, 0.4887, 0.9662], ["O", 0.1405, 0.4578, 0.5399], ["O", 0.9318, 0.5275, 0.5212], ["O", 0.6953, 0.6244, 0.8758], ["O", 0.0134, 0.7114, 0.9429], ["Zr", 0.8243, 0.9355, 0.7483], ["O", 0.104, 0.3152, 0.7079], ["O", 0.6467, 0.5289, 0.7091], ["O", 0.2458, 0.2396, 0.5239], ["O", 0.1868, 0.4291, 0.7907], ["O", 0.46, 0.0411, 0.6321], ["O", 0.6032, 0.1033, 0.7016], ["Zr", 0.5644, 0.189, 0.6339], ["Zr", 0.7531, 0.62, 0.5401], ["Zr", 0.4416, 0.0874, 0.74], ["O", 0.6811, 0.4214, 0.9468], ["O", 0.4643, 0.9872, 0.5369], ["O", 0.5496, 0.3517, 0.7519], ["Zr", 0.0078, 0.5311, 0.9423], ["O", 0.1708, 0.6339, 0.4901], ["O", 0.3735, 0.9888, 0.7888], ["O", 0.2027, 0.8764, 0.7351], ["Zr", 0.8444, 0.1458, 0.6098], ["Zr", 0.89, 0.2058, 0.8262], ["O", 0.4566, 0.4035, 0.513], ["O", 0.9345, 0.393, 0.9724], ["Zr", 0.2744, 0.4151, 0.9176]]}, "definitions": "The barrier for holes is the channel's valence edge less the insulator's, and that for electrons is the insulator's conduction edge less the channel's. By our own rule, the glass's valence edge passes over one filled level for every 20 anions, which in oxides usually puts it 0.2 to 0.7 eV under the highest, and with nitrogen can put it further. Its conduction edge passes over up to as many empty levels that are spread over fewer than ten atoms.", "run_times": ["r²SCAN and HSE06 on the channel's crystal in our DFT code (8 atoms): 41 s on 16 vCPUs (AMD EPYC).", "melt, quench and vibrations of the glass with PET-MAD, 6 runs (99 atoms): 888 to 1,535 s each on 4 vCPUs (AMD EPYC, Intel Xeon).", "r²SCAN relaxation of the glass in our DFT code, 6 runs (99 atoms): 70 to 394 s each on 16 vCPUs (AMD EPYC, Intel Xeon).", "levels of the glass in our DFT code, once with HSE06 and twice with dielectric-dependent PBE0, 6 runs (99 atoms): 195 to 486 s each on 16 vCPUs (AMD EPYC, Intel Xeon).", "melt and quench of the insulator on the channel with PET-MAD, 10 runs (226 atoms): 1,112 to 1,556 s each on 16 vCPUs (AMD EPYC, Intel Xeon).", "r²SCAN relaxation of the stack in our DFT code, 10 runs (226 atoms): 187 to 436 s each on 16 vCPUs (AMD EPYC, Intel Xeon)."]}